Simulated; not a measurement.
{"formula": "CdSnAs2", "space_group": "I-42d", "property": "sound speeds, the Debye temperature, and rough estimates of the thermal conductivity", "method": {"name": "Christoffel's equation for sound, starting from the crystal as relaxed in SCAN", "program": "VASP 6.6.1", "run_in": "SCAN", "by_quantity": ["Debye temperature, longitudinal speed of sound, transverse speed of sound: SCAN, from the elastic constants"], "in_general": "The elastic constants, from strained cells in the ground state's own method, give the speeds and the Debye temperature. Cahill's model gives the conductivity of a glass, and Slack's formula a rough one for the crystal, with no scattering calculated and the anharmonicity guessed from Poisson's ratio. In our test on 51 measured crystals, with r²SCAN's elastic constants, Slack's was typically off by a factor of 2.6, either way. The ground state's own program gives the stresses. Our own scripts fit the elastic constants to them, and apply the published formulas."}, "structure": {"cell": {"a": 6.127, "c": 12.026}, "sites": [["Cd", "4a", 0, 0, 0], ["Sn", "4b", 0, 0, 0.5], ["As", "8d", 0.2522, 0.25, 0.125]], "relaxed_in": "SCAN", "starting_structure": "a calculated one from the Materials Project"}, "values": {"longitudinal_sound_speed_of_a_polycrystal_in_km/s": 3.98, "shear_sound_speed_of_a_polycrystal_in_km/s": 2.13, "Debye_mean_of_the_sound_speeds_in_km/s": 2.36, "highest_sound_speed_in_any_direction_in_km/s": 4.23, "lowest_sound_speed_in_any_direction_in_km/s": 1.7, "acoustic_impedance_of_a_polycrystal_in_MRayl": 22.3, "Debye_temperature_from_the_elastic_constants_in_K": 231, "least_lattice_thermal_conductivity_at_300_K_by_Cahill's_model_in_W/(m_K)": 0.47, "lattice_thermal_conductivity_at_300_K_by_Slack's_formula_in_W/(m_K)": 3.0}, "notes_on_the_results": {"notes": ["Sound, from the elastic constants by VASP's SCAN: in a polycrystal 3.98 km/s lengthwise and 2.13 in shear, from a bulk modulus of 54.8 GPa, a shear modulus of 25.5 GPa and a density of 5.61 g/cm³. Its acoustic impedance is 22.3 MRayl.", "The three waves' speeds in km/s are 3.70, 2.48 and 2.46 along a; 3.70, 2.48 and 2.48 along c. Over all directions they range from 1.70 to 4.23.", "Debye temperature: 231 K, from a mean speed of 2.36 km/s, which is over the single crystal's directions and weights the slowest waves most.", "Cahill's model gives 0.47 W/(m K) at 300 K for the conductivity that its lattice would have as a glass, which is roughly the least that it could have.", "Slack's formula gives 3 W/(m K) at 300 K, for 8 atoms in the primitive cell and a Grüneisen parameter of 1.77, which is only guessed from Poisson's ratio, 0.30. No scattering of phonons was calculated."]}, "run_times": {"this_calculation": ["The learned potential PET-OMat, finite-difference Hessian to precondition DFT's relaxation, 4 runs (8 atoms): 12 to 13 s each on 4 vCPUs (AMD EPYC), summing to 50 s.", "VASP, SCAN relaxation in a fixed cell for the elastic constants, 4 runs (8 atoms, 11×11×11 k-mesh): from 21 min (3 steps) to 63 min (6 steps) on 32 vCPUs, summing to 2.8 h.", "Together these used 89 vCPU-hours."]}}